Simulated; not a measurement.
{"formula": "YCo2Al2B", "space_group": "P4/mmm", "property": "magnetic moments under pressure", "method": {"name": "r²SCAN, from cells of slightly less and more volume with the shape and atoms relaxed, at 0 K", "program": "dft", "known_error": "In our tests of r²SCAN on three strongly magnetic metals, the net moment's fall with pressure was within 12% of the measured one in two of them, but three times too small in YFe₂, and in 29 crystals whose d ln m/d ln V was 1 or more, another meta-GGA found no magnetic order in half, and typically differed by a factor of two in the rest."}, "notes": ["The remaining notes are on the crystal's structure and ground state.", "r²SCAN puts the magnetic metals Cr, Fe and Co too low in energy beside many of their compounds, so one that has been made can seem unstable, most of all where that element is among its competing phases.", "r²SCAN can give a metal moments that are too large, or that the real one lacks, and can choose the wrong order."], "caution": "The crystal's structure or ground state is in some doubt; see the notes after the results.", "structure": {"cell": {"a": 3.941, "c": 5.446}, "sites": [["Y", "1a", 0, 0, 0], ["Co", "2e", 0, 0.5, 0.5], ["Al", "2h", 0.5, 0.5, 0.2447], ["B", "1b", 0, 0, 0.5]], "relaxed_in": "r²SCAN", "starting_structure": "a calculated one from the Alexandria database"}, "values": {"log_moment_slope_with_log_volume": 1.65, "hydrostatic_bulk_modulus_GPa": 136}, "ground_state": {"method": "r²SCAN", "program": "dft", "energy_above_hull_meV_per_atom": 71, "magnetic_order": "ferromagnetic", "kind_of_order_is_decided_in_this_method": false}, "notes_on_the_results": {"notes": ["With 2% less and more volume (steps of 0.02 in ln V), and the shape and atoms relaxed, in the same magnetic order, the pressure changes by +2.83 and −2.60 GPa, which is a bulk modulus of 136 GPa. Each 1% of volume changes a by 0.31% and c by 0.39%.", "The integral of the spin density's size, which is 0.29 μB per atom, changes by −3.25% when squeezed and by +3.34% when stretched, so d ln m/d ln V is 1.65. The net moment changes by −0.033 and +0.033 μB per formula unit.", "The remaining notes are on the crystal's structure and ground state.", "The magnetic order is undecided, since the lowest states are too close to rank with confidence."]}, "run_times": {"this_property": ["r²SCAN relaxation in a fixed cell, 5 runs (6 atoms, 972 k-points, spin-polarised): from 8 s to 21 s (both of those: 3 steps) on 16 vCPUs, summing to 58 s."]}}